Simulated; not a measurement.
{"formula": "PaPuV2O8", "space_group": "P1", "property": "band gap", "method": {"name": "HSE06, without phonons or spin–orbit coupling", "program": "dft", "known_error": "We have no test on such magnets, and in our tests on four magnetic dioxides of actinides HSE06 missed the measured gap by 0.3 eV on average."}, "notes": ["The least direct gap is taken within one spin.", "HSE06 can hold up moments and open a false gap in a compound that is really a metal, as many with one d electron or a mixed valence are.", "HSE06 with spin–orbit coupling isn't set up here for magnets.", "Spin–orbit coupling, which is left out, splits a partly filled f shell, and may change this gap markedly.", "Coordinates of k are in the reciprocal axes of the conventional cell.", "The remaining notes are on the crystal's structure and ground state.", "Few compounds of Pa have been made, so a missing competing phase is likelier than usual.", "A partly filled 5f shell has several states in r²SCAN, and a calculation can end in one that is up to 0.1 eV per atom above the lowest, with another gap and another ranking of the magnetic orders. An order of the 5f electrons can distort a crystal far more here than it really does: in our tests it strained a cubic one by 3.5%.", "r²SCAN puts the filled 5f levels of protactinium and plutonium too high and the empty ones too low, which can close a gap, and then makes its magnetic order unreliable.", "Without a U, r²SCAN can turn an insulating oxide or halide with moments into a metal.", "r²SCAN can give a metal moments that are too large, or that the real one lacks, and can choose the wrong order."], "caution": "The crystal's structure or ground state is in some doubt; see the notes after the results.", "values": {"band_gap_eV": 1.17, "gap_type": "indirect", "valence_top_at": "zone-boundary point k = (0.5, −0.5, 0)", "conduction_bottom_at": "zone-boundary point k = (0.5, 0.5, −0.5)", "least_direct_gap_eV": 1.24, "least_direct_gap_at": "zone-boundary point k = (0.5, 0.5, −0.5)", "band_gap_with_spin_orbit_eV": null}, "structure": {"cell": {"a": 4.965, "b": 5.253, "c": 6.392, "alpha": 110.99, "beta": 109.47, "gamma": 97.31}, "sites": [["Pa", "1a", 0, 0, 0], ["Pu", "1a", 0.7689, 0.2747, 0.5374], ["V", "1a", 0.2291, 0.7305, 0.4546], ["V", "1a", 0.5437, 0.5462, 0.0923], ["O", "1a", 0.0954, 0.7021, 0.688], ["O", "1a", 0.1711, 0.2726, 0.8596], ["O", "1a", 0.3752, 0.8517, 0.2054], ["O", "1a", 0.3826, 0.4274, 0.3338], ["O", "1a", 0.593, 0.9782, 0.6792], ["O", "1a", 0.6881, 0.5874, 0.8608], ["O", "1a", 0.816, 0.3443, 0.1967], ["O", "1a", 0.944, 0.9007, 0.3361]], "relaxed_in": "r²SCAN", "starting_structure": "a calculated one from the Alexandria database"}, "ground_state": {"method": "r²SCAN", "program": "dft", "energy_above_hull_meV_per_atom": 46, "band_gap_eV": 0.0, "band_gap_with_spin_orbit_eV": 0.0, "magnetic_order": "ferromagnetic"}, "notes_on_the_results": {"notes": ["Both edges belong to the majority spin.", "The structure was relaxed as a metal's, since r²SCAN leaves it no gap.", "The remaining notes are on the crystal's structure and ground state.", "The crystal's structure is within 0.1 Å of space group C2.", "The crystal's relaxation began in space group I-4 with 12 atoms in the primitive cell, and didn't keep that symmetry.", "The ground state's moments on plutonium are the spins alone, without the orbital moments that spin–orbit coupling brings. The real moments on plutonium, and their order, may be quite different, or they may vanish."]}, "run_times": {"this_property": ["HSE06 single point with band energies, 2 runs (12 atoms, 120 k-points, bands at 7 k-points, spin-polarised): 20 to 48 min each on 16 vCPUs (Intel Xeon).", "PBEsol+U single point, 2 runs (12 atoms, 3×3×3 k-mesh, spin-polarised): 23 to 82 s each on 4 vCPUs (Intel Xeon).", "PBEsol+U search for the lowest filling of the orbitals (12 atoms, 3×3×3 k-mesh, spin-polarised, light settings): 2.8 min on 4 vCPUs (Intel Xeon).", "Together these used 19 vCPU-hours."]}}